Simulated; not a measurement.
{"formula": "Cr4GeTe8", "space_group": "F-43m", "property": "relaxed structure and formation energy", "method": {"name": "r²SCAN+rVV10", "program": "dft", "known_error": "On compounds with a large volume per atom in our tests, it missed measured formation enthalpies by 0.06 eV per atom and volumes by 1.7% on average. Its competing phases and elements may have used any of our builds. Put on one zero, their energies agreed within 0.13 meV per atom in nine of ten, but about one magnetic run in fifty ended in another state."}, "notes": ["A learned potential took the relaxation's first steps, and DFT finished it. No distortion of lower symmetry was looked for, except any that an order of spins or orbitals brings, so the crystal may be unstable against one.", "The values with spin–orbit coupling rest on a further run, with no atom moved and the spins started along c. All the others leave it out.", "The hull is built from a list of measured and predicted phases of these elements, in the same method. Most of those were relaxed by a learned potential and then loosely by DFT, which in a few left the potential's cell as it was.", "In our tests the cohesive energies of 22 transition metals missed by 0.4 eV per atom on average, and a compound carries its elements' errors in proportion.", "The states at the Fermi level are averaged over about 0.1 eV.", "A label such as Te1 counts that element's sites, in the structure's order.", "Our list of phases has no other structure of this formula, so none was compared.", "r²SCAN+rVV10 can give a metal moments that are too large, or that the real one lacks, and can choose the wrong order."], "structure": {"cell": {"a": 11.289}, "sites": [["Cr", "16e", 0.3823, 0.3823, 0.3823], ["Ge", "4a", 0, 0, 0], ["Te", "16e", 0.1371, 0.1371, 0.1371], ["Te", "16e", 0.6199, 0.6199, 0.6199]], "relaxed_in": "r²SCAN+rVV10", "before_relaxation": {"source": "a calculated one, made by putting other elements into a structure from the Materials Project or the Crystallography Open Database and relaxing it with the learned potential PET-OMat", "space_group": "Imm2", "cell": {"a": 7.999, "b": 8.144, "c": 11.297}, "sites": [["Cr", "4c", 0.2321, 0, 0], ["Cr", "4d", 0, 0.2361, 0.2343], ["Ge", "2a", 0, 0, 0.6125], ["Te", "4c", 0.2353, 0, 0.2381], ["Te", "4c", 0.2785, 0, 0.7547], ["Te", "4d", 0, 0.2382, 0.9965], ["Te", "4d", 0, 0.2832, 0.4778]]}}, "values": {"formation_energy_eV_per_atom": -0.342, "energy_above_hull_meV_per_atom": 39, "cohesive_energy_eV_per_atom": 3.35, "band_gap_eV": 0.0, "states_at_fermi_level_per_eV_per_atom": 0.27, "unenhanced_sommerfeld_coefficient_mJ_per_K2_per_mol_of_atoms": 0.63, "density_g_per_cm3": 6.01, "volume_Å3_per_atom": 27.67, "magnetic_order": "ferromagnetic", "kind_of_order_is_decided_in_this_method": true, "net_moment_μB_per_formula_unit": 11.31, "formation_energy_with_spin_orbit_eV_per_atom": -0.34, "band_gap_with_spin_orbit_eV": 0.0, "states_at_fermi_level_with_spin_orbit_per_eV_per_atom": 0.2, "dimensions_of_bonding": 3, "is_polar": false, "nearest_neighbours_Å": {"Cr–Te": 2.68, "Ge–Te": 2.68}, "neighbours": {"Cr": "6 Te (3 at 2.68 and 3 at 2.79 Å) [CrTe₆ octahedron, angles 81 to 94°]", "Ge": "4 Te at 2.68 Å [GeTe₄ tetrahedron]", "Te1": "1 Ge at 2.68 Å and 3 Cr at 2.79 Å", "Te2": "3 Cr at 2.68 Å"}, "shortest_distances_of_other_pairs_Å": {"Cr–Cr": 3.76}, "lowest_mixture_of_other_formulas": [{"formula": "Cr5Te8", "space_group": "C2/m", "share_of_atoms": 0.6, "formation_energy_eV_per_atom": -0.442, "structure_is_from": "the Materials Project"}, {"formula": "CrGeTe3", "space_group": "R-3", "share_of_atoms": 0.385, "formation_energy_eV_per_atom": -0.301, "structure_is_from": "the Materials Project"}, {"formula": "Te", "share_of_atoms": 0.015}], "energy_above_that_mixture_meV_per_atom": 39}, "notes_on_the_results": {"notes": ["The crystal's relaxation began in space group Imm2 with 13 atoms in the primitive cell, and ended within 0.03 Å of the higher symmetry of space group F-43m.", "Through its 6 Te, Cr shares edges with 6 Cr, and corners with 3 Ge. Through its 4 Te, Ge shares corners with 12 Cr.", "The formation energy is relative to antiferromagnetic bcc Cr, diamond Ge and trigonal Te."]}, "run_times": {"relaxation_and_ground_state": ["r²SCAN+rVV10 single point (13 atoms, 3×3×3 k-mesh, spin-polarised): 30 s on 4 vCPUs (AMD EPYC).", "r²SCAN+rVV10 single point, 8 runs (spin-polarised): from 17 s (13 atoms, 128 k-points, light settings) to 2.1 min (26 atoms, 192 k-points) on 16 vCPUs, summing to 4.8 min.", "r²SCAN+rVV10 relaxation, 4 runs (spin-polarised): from 72 s (13 atoms, 5×5×5 k-mesh, 7 steps) to 96 s (13 atoms, 384 k-points, 5 steps) on 16 vCPUs, summing to 5.8 min.", "r²SCAN+rVV10 single point with band energies (13 atoms, 384 k-points, bands at 102 k-points, spin-polarised): 88 s on 16 vCPUs (AMD EPYC).", "r²SCAN+rVV10 single point with density of states (13 atoms, 4×4×4 k-mesh, 8×8×8 k-mesh for the density of states, spin-polarised): 43 s on 16 vCPUs (AMD EPYC).", "r²SCAN+rVV10+SOC single point with density of states (13 atoms, 4×4×4 k-mesh, 8×8×8 k-mesh for the density of states): 14 min on 16 vCPUs (AMD EPYC).", "Together these used 7.1 vCPU-hours."]}}